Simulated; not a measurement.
{"formula": "Pb3ZrTi2O9", "space_group": "Pmm2", "property": "point defect", "of": {"defect": "Zr vacancy"}, "method": {"name": "r²SCAN supercell at one k-point, searched from several starting structures in PBEsol, corrected for its size, and set against HSE06's band edges", "program": "VASP 6.6.1, with our DFT code for the band edges and the permittivity, and pydefect 0.10.1 for the correction"}, "notes": ["Charges from +4 to −4 were calculated, in a supercell of 90 atoms whose images lie 9.6 Å apart. There, at one mean-value k-point, away from Γ, VASP relaxed 62 defect structures with PBEsol, and then, with r²SCAN, the best at each charge that the defect held. A relaxation stops, often at its first step in the second functional, once it is predicted to gain under 4 meV more in the first or 8 meV in the second, and that gain is counted. One that runs out of steps may have up to 50 meV left. The size correction (after Kumagai and Oba) uses a static permittivity of 18 to 131 by axis.", "Each charge's spin was chosen at a k-point that splits degenerate levels, and in PBEsol unless another came close there, so a higher one may be the true one. Only the nearest neighbours are listed, so longer bonds may be left out. In such a compound of Pb and Ti, HSE06's gap may be too wide as well as too narrow, and the levels' depths err with it. The edges' error also passes into the formation energies of charged states, and of those with a shallow or localised carrier.", "The remaining notes are on the crystal's structure and ground state.", "The gap in r²SCAN is typically 20 to 30% too narrow, by our tests."], "caution": "Some of these results are doubtful; see the notes after them.", "values": {"host_band_gap_eV": 3.39, "stable_charges": [0, -2, -4], "further_charges_may_be_stable": true, "transition_levels": [{"charges": "0/-2", "above_valence_band_eV": 0.57, "below_conduction_band_eV": 2.81}, {"charges": "-2/-4", "above_valence_band_eV": 0.61, "below_conduction_band_eV": 2.78}], "formation_energy_with_fermi_level_at_valence_band_top_eV": {"0": 4.72, "-1": 5.49, "-2": 5.87, "-4": 7.08}, "formation_energy_with_fermi_level_in_mid_gap_eV": 0.31, "growth_for_these_energies": {"favours_the_defect": "most", "chemical_potentials_from_elements_at_0_K_eV": {"Zr": -9.03}, "in_equilibrium_with": ["the phases into which the crystal would decompose, in its place", "O₂ gas at 1000 K and 1 bar", "solid ZrO₂ from the Materials Project"]}, "opposite_growth": {"chemical_potentials_from_elements_at_0_K_eV": {"Zr": -6.24}, "in_equilibrium_with": ["the phases into which the crystal would decompose, in its place", "elemental Pb", "solid PbO from the Materials Project", "solid ZrO₂ from the Materials Project"], "adds_to_formation_energy_eV": 2.79}, "unpaired_electrons": {"0": 2, "-2": 0, "-4": 0}, "capture_of_a_carrier": {"charge_before": 0, "captures": "electron", "zero_phonon_line_eV": 2.62, "relaxation_energy_eV": 0.94, "mean_phonon_energy_meV": 116, "huang_rhys_factor": null, "classical_barrier_to_nonradiative_capture_eV": 0.74, "emission_peak_if_radiative_eV": 1.68, "emission_width_at_300_K_eV": 0.79}}, "structure": {"cell": {"a": 3.965, "b": 11.792, "c": 4.367}, "sites": [["Pb", "1a", 0, 0, 0], ["Pb", "2g", 0, 0.3251, 0.0011], ["Zr", "1d", 0.5, 0.5, 0.5586], ["Ti", "2h", 0.5, 0.1622, 0.5511], ["O", "1b", 0, 0.5, 0.6613], ["O", "1c", 0.5, 0, 0.6529], ["O", "1d", 0.5, 0.5, 0.1114], ["O", "2g", 0, 0.1625, 0.6438], ["O", "2h", 0.5, 0.163, 0.1517], ["O", "2h", 0.5, 0.3231, 0.6486]], "relaxed_in": "r²SCAN", "starting_structure": "a calculated one from the Materials Project"}, "ground_state": {"method": "r²SCAN", "program": "our DFT code", "energy_above_hull_meV_per_atom": 23, "magnetic_order": "none"}, "notes_on_the_results": {"notes": ["Aligned by the mean electrostatic potential, HSE06's valence-band top lies 0.39 eV below r²SCAN's, and its conduction-band bottom 0.54 eV above r²SCAN's, whose gap is 2.46 eV with the supercell's settings. These values leave out spin–orbit coupling, which narrows the ground state's gap by 0.02 eV. Unless it is said below, a deep level stays put while those edges move, so its depth changes by that edge's shift.", "The level (0/−2) takes more than one electron at once (negative U), and there the charge −1 lies 0.19 eV higher. The level (−2/−4) takes more than one electron at once (negative U), and there the charge −3 lies 0.27 eV higher with its hole self-trapped (and its self-interaction taken out).", "At a charge of −4, one Pb atom nearby moves 1.1 Å towards the site, and then has 3 O at 2.22 to 2.51 Å, while 3 other Pb atoms move 0.6 to 1.0 Å towards the site. At a charge of −2, one O atom nearby moves 2.3 Å, and then has 1 O at 1.47 Å. At a charge of 0, with two unpaired electrons and 85% of the atoms' spin on two O, one O atom nearby moves 1.4 Å, and then has 1 O at 1.24 Å.", "These energies put the crystal 23 meV per atom above its competing phases of other formulas, which is within the functional's error, so it is taken as level with them, which narrows the chemical potentials' range or fixes them.", "At a charge of 0 the defect can capture an electron from the conduction-band bottom, which frees 2.62 eV. The atoms then move, by 4.2 amu^½ Å in mass-weighted distance, and give 0.94 eV to phonons, so the emission peaks at 1.68 eV. Of that relaxation, 0.27 eV is the correction for the cell's size, mostly for the ions' polarisation beyond it. The motion and its forces are only those within the cell. By the forces that set off that motion, the phonons' mean energy is 116 meV, and so the Huang–Rhys factor is 8.1. That makes the band 0.78 eV wide at half its height in the cold, and 0.79 eV at 300 K. The two states' parabolas cross 0.74 eV up, which is the classical barrier to capture without light. Any error in HSE06's gap passes into these energies. This capture is at the level (0/−1), 0.77 eV above the valence-band top and 2.62 eV below the conduction-band bottom. That isn't among the levels above, since the state at a charge of −1 misses being stable by 0.19 eV where it comes nearest. In that state, with one unpaired electron and 84% of the atoms' spin on two O, one O atom nearby moves 1.6 Å, and then has 1 O at 1.36 Å. Stiff modes rule the phonons' mean energy, and far softer ones the atoms' motion, so that Huang–Rhys factor can't be trusted. The electron is taken from its band's edge, though by this method it first traps itself in this crystal, by 0.26 eV, which would lower the zero-phonon line by as much. In our tests in GaN, this method's emission peaks were 0.15 to 0.9 eV too low.", "At a charge of +2, 0 and −2 at least one starting structure didn't settle, or rearranged the whole cell, and is left out. At a charge of −2 or above, the vacancy's holes can bond the anions around it in many ways. So further starting structures brought those anions together, or moved one towards the empty site. The most promising new structures, if any, were also relaxed in r²SCAN, and count where it finds them clearly lower. A still lower one isn't ruled out. At a charge of +1, r²SCAN's own state would be stable. It is left out, since this method can't put a further hole's energy on the same footing as the trapped first one's, so the defect may well turn positive.", "These further numbers aren't settled. States at a charge of +4, +3, +2 and +1 aren't counted, since this method can't put a further, loosely held hole on the same footing as the trapped first one. If they are counted, then by r²SCAN's own states, at +4, +3, +2, +1, 0, −1, −2 and −4, without the trapped one, (+4/+3) lies 0.02 eV above the valence-band top, (+3/+2) lies 0.34 eV above the valence-band top, (+2/+1) lies 0.39 eV above the valence-band top and (+1/0) lies 0.51 eV above the valence-band top.", "With the Fermi level at the valence-band top, Ti on Zr's site and a distant vacancy of Ti together cost 0.6 eV less, so there this vacancy may turn into such a pair.", "With the Fermi level at the valence-band top, the formation energy is 6.75 eV at a charge of −3. By these runs that charge is never stable.", "O₂ is taken as no richer than at 1000 K and 1 bar, and all else is at 0 K. With the Fermi level less than 1.62 eV below the conduction-band bottom its energy is below zero, so it would form until it had pushed the Fermi level back.", "Another form of this crystal is 2 meV per atom lower, so this one may be unstable to a distortion that this supercell can't hold."], "on_the_method": {"known_error": "This sort of defect wasn't checked systematically, but donors' levels deeper than 0.1 eV were 0.4 eV from measured ones on average, and anion vacancies' 0.6 eV; formation energies were 0.5 eV off for Schottky and Frenkel pairs, nearly all in halides, and a like calculation of neutral oxygen vacancies was 0.8 eV off."}}, "run_times": {"this_property": ["Our DFT code, r²SCAN single point (15 atoms, 50 k-points): 11 s on 4 vCPUs (AMD EPYC).", "Our DFT code, HSE06 single point with band energies (15 atoms, 50 k-points, bands at 5 k-points): 1.9 min on 16 vCPUs (AMD EPYC).", "Our DFT code, r²SCAN single point with band energies (15 atoms, 96 k-points, bands at 4 k-points): 15 s on 4 vCPUs (AMD EPYC).", "Our DFT code, r²SCAN DFPT Γ-point phonons, permittivity and Born charges with their ground state (15 atoms, 72 k-points, further k-points of its own for the field's response): 53 s on 16 vCPUs (AMD EPYC).", "Our DFT code, r²SCAN DFPT Γ-point phonons with their ground state (15 atoms, 288 k-points): 2.2 min on 16 vCPUs (AMD EPYC).", "pydefect, finite-size charge corrections, 69 runs: 2 to 13 s each on 4 vCPUs (AMD EPYC), summing to 4.2 min.", "Its runs, timed or not, include those on the perfect crystal, and any on an element, but not those behind its hull of competing phases."]}}